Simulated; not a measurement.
{"formula": "Cu8TeS5", "space_group": "F-43m", "property": "band gap", "method": {"name": "HSE06, without phonons or spin–orbit coupling, but for the values that name the coupling", "program": "dft", "known_error": "In our tests HSE06 closed several narrow gaps, of up to 0.3 eV, and an optical one of 0.75 eV. A zero can also be false where the real crystal has a lower symmetry."}, "notes": ["The calculation keeps the crystal's symmetry, so it could miss a gap that needs orbitals or charges to order, or atoms to pair."], "structure": {"cell": {"a": 9.874}, "sites": [["Cu", "16e", 0.3813, 0.3813, 0.3813], ["Cu", "16e", 0.8522, 0.8522, 0.8522], ["Te", "4a", 0, 0, 0], ["S", "4c", 0.25, 0.25, 0.25], ["S", "16e", 0.6203, 0.6203, 0.6203]], "relaxed_in": "r²SCAN", "starting_structure": "a calculated one from the Alexandria database"}, "values": {"band_gap_eV": 0.0, "band_gap_with_spin_orbit_eV": 0.0}, "ground_state": {"method": "r²SCAN", "program": "dft", "energy_above_hull_meV_per_atom": 73, "band_gap_eV": 0.0, "band_gap_with_spin_orbit_eV": 0.0, "magnetic_order": "none"}, "notes_on_the_results": {"notes": ["When HSE06 is made self-consistent with spin–orbit coupling, there is still no gap."]}, "run_times": {"this_property": ["HSE06 single point with band energies (14 atoms, 4×4×4 k-mesh, bands at 1 k-point): 25 s on 16 vCPUs (AMD EPYC).", "HSE06 single point (14 atoms, 4×4×4 k-mesh): 62 s on 16 vCPUs (Intel Xeon).", "r²SCAN+SOC single point with band energies (14 atoms, 5×5×5 k-mesh, with a search for the band edges over many further k-points): 19 s on 16 vCPUs (Intel Xeon).", "HSE06+SOC single point (14 atoms, 4×4×4 k-mesh): 6.8 min on 32 vCPUs (Intel Xeon).", "Together these used 4.1 vCPU-hours."]}}